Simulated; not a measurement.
{"formula": "ZnS", "space_group": "P3m1", "property": "surface energy and band edges", "of": {"face": "(1 1 -2 1)", "terminations": ["ZnS, with ZnS at 0.24 Å beneath it as cut", "ZnS, with ZnS at 0.24 Å beneath it as cut"], "pattern": "1 of 2 that end so"}, "method": {"name": "r²SCAN on a slab", "program": "dft"}, "notes": ["The cut breaks 10.3 Zn–S (2.33 to 2.34 Å) bonds per nm², for the two new faces together.", "The slab's two sides end in the same planes, but their atoms may lie differently, so its energy and stress are their means, and any pair of numbers has one for each.", "The slab is bare and stoichiometric. A learned potential (PET-OMat) chose its cut.", "The remaining notes are on the crystal's structure and ground state.", "The gap in r²SCAN is typically 20 to 30% too narrow, by our tests."], "caution": "Some of these results are doubtful; see the notes after them.", "structure": {"cell": {"a": 3.81, "c": 24.91}, "sites": [["Zn", "1a", 0, 0, 0], ["Zn", "1a", 0, 0, 0.2504], ["Zn", "1a", 0, 0, 0.6253], ["Zn", "1b", "1/3", "2/3", 0.1251], ["Zn", "1b", "1/3", "2/3", 0.3755], ["Zn", "1b", "1/3", "2/3", 0.7502], ["Zn", "1c", "2/3", "1/3", 0.5004], ["Zn", "1c", "2/3", "1/3", 0.8751], ["S", "1a", 0, 0, 0.0937], ["S", "1a", 0, 0, 0.3442], ["S", "1a", 0, 0, 0.719], ["S", "1b", "1/3", "2/3", 0.2189], ["S", "1b", "1/3", "2/3", 0.4691], ["S", "1b", "1/3", "2/3", 0.8439], ["S", "1c", "2/3", "1/3", 0.594], ["S", "1c", "2/3", "1/3", 0.9688]], "relaxed_in": "r²SCAN", "starting_structure": "a calculated one from the Materials Project", "slab": {"atoms": 144, "thickness_A": 17.1, "surface_cell": {"a": 6.6, "b": 25.2, "gamma": 82.5}}}, "values": {"mean_surface_energy_J_per_m2": null, "ionisation_energy_eV": null, "electron_affinity_eV": null}, "ground_state": {"method": "r²SCAN", "program": "dft", "energy_above_hull_meV_per_atom": 0, "magnetic_order": "none"}, "notes_on_the_results": {"notes": ["As cut, the slab has an electric field inside, from a polar cut or from charge that passes between its sides, and it wasn't relaxed. Another termination of this face needn't have one. Such a field tilts a slab's levels, and makes its energy depend on its thickness. So its figures are unreliable, and none is given as a value."], "on_the_method": {"known_error": "None applies, since it gives no value."}}, "run_times": {"this_property": ["The learned potential PET-OMat, first guess at the structure, which DFT may not use (16 atoms): 17 s on 4 vCPUs (AMD EPYC).", "The learned potential PET-OMat, screening and relaxations of candidate slabs, 5 runs (at most 128 atoms): from 46 s (1 face) to 11 min (15 faces) on 16 vCPUs, summing to 16 min.", "r²SCAN relaxation in a fixed cell, 5 runs (cell with vacuum): from 49 s (96 atoms, 3 k-points, 3 steps) to 6.7 min (144 atoms, 10 k-points, 5 steps) on 16 vCPUs (AMD EPYC), summing to 15 min.", "r²SCAN single point, 24 runs: from 31 s (96 atoms, 2 k-points, cell with vacuum) to 29 min (144 atoms, 27 k-points, cell with vacuum) on 16 vCPUs (AMD EPYC), summing to 2.8 h.", "r²SCAN single point, 5 runs (16 atoms): from 25 s (48 k-points) to 40 s (78 k-points) on 4 vCPUs (AMD EPYC), summing to 2.5 min.", "r²SCAN single point with band energies, 2 runs (144 atoms, cell with vacuum): 5.4 min (4 k-points, bands at 11 k-points) and 20 min (30 k-points, bands at 14 k-points) on 16 vCPUs (AMD EPYC).", "r²SCAN single point with band energies (16 atoms, 36 k-points, bands at 1 k-point): 11 s on 4 vCPUs (AMD EPYC).", "HSE06 single point (16 atoms, 36 k-points): 24 s on 16 vCPUs (AMD EPYC).", "HSE06 single point, 2 runs (96 atoms, cell with vacuum): 39 min (2 k-points) and 75 min (6 k-points) on 32 vCPUs.", "Together these used 121 vCPU-hours.", "These runs were for 8 cuts of its faces together."]}}